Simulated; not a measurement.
{"formula": "InGaF6", "space_group": "P-31c", "property": "elastic stiffness", "method": {"name": "r²SCAN, from the stresses under strains of about 1% with the atoms relaxed, at 0 K", "program": "dft", "known_error": "In our tests of r²SCAN on semiconductors and insulators without moments, the bulk modulus was typically 6% from the measured one (167 crystals), and the shear modulus 4%, mostly too high (57)."}, "notes": ["The constants are the independent ones, in Voigt's notation, with x along a and y in the plane of a and b.", "The first three moduli are a polycrystal's, as Hill's means of Reuss's and Voigt's bounds, and they give the sound speeds and the Debye temperature. The hydrostatic bulk modulus is a single crystal's, in the limit of zero pressure. The minimum conductivity is Cahill's estimate of what vibrations alone would carry in the same solid fully disordered, at high temperature, and isn't the crystal's.", "An elastically stable crystal can still have unstable vibrations.", "The remaining notes are on the crystal's structure and ground state.", "The gap of a halide in r²SCAN is typically 25 to 35% too narrow, by our tests."], "caution": "The crystal's structure or ground state is in some doubt; see the notes after the results.", "values": {"bulk_modulus_GPa": 45.4, "shear_modulus_GPa": 35.0, "young_modulus_GPa": 83.5, "poisson_ratio": 0.19, "elastically_stable": true, "elastic_constants_GPa": {"C11": 69.5, "C12": 17.5, "C13": 35.8, "C33": 115, "C44": 56.5, "C15": -10.7}, "density_g_per_cm3": 4.92, "hydrostatic_bulk_modulus_GPa": 42.8, "bulk_modulus_bounds_GPa": [42.8, 48.0], "shear_modulus_bounds_GPa": [31.2, 38.8], "universal_anisotropy_index": 1.3, "bulk_over_shear_modulus": 1.3, "young_moduli_along_x_y_z_GPa": [55.1, 55.1, 85.6], "linear_compressibilities_along_x_y_z_per_TPa": [10.6, 10.6, 2.07], "longitudinal_sound_speed_km_per_s": 4.33, "transverse_sound_speed_km_per_s": 2.67, "mean_sound_speed_km_per_s": 2.94, "debye_temperature_K": 376, "minimum_lattice_thermal_conductivity_W_per_m_K": 0.99}, "structure": {"cell": {"a": 4.991, "c": 9.335}, "sites": [["In", "2c", "1/3", "2/3", 0.25], ["Ga", "2b", 0, 0, 0], ["F", "12i", 0.0145, 0.3153, 0.1179]], "relaxed_in": "r²SCAN", "starting_structure": "a calculated one from the Alexandria database"}, "ground_state": {"method": "r²SCAN", "program": "dft", "energy_above_hull_meV_per_atom": 7, "magnetic_order": "none"}, "notes_on_the_results": {"notes": ["The remaining notes are on the crystal's structure and ground state.", "The crystal lies 7 meV per atom above another structure of this formula, one from Alexandria in space group R-3."]}, "run_times": {"this_property": ["r²SCAN relaxation in a fixed cell for the elastic constants, 5 runs (16 atoms, 108 k-points): from 6 s (1 step) to 15 s (5 steps) on 16 vCPUs (AMD EPYC), summing to 56 s."]}}